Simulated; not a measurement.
{"formula": "CuGaSe2", "space_group": "I-42d", "property": "the electronic and static permittivities, Born charges and optical vibrations at Γ", "method": {"name": "the dielectric response, starting from the crystal as relaxed in PBE0", "program": "our DFT code", "as_run": ["Our DFT code calculated the response to a field and the vibrations at Γ by perturbation theory in PBE0, for the relaxed crystal. The force constants come from a coarser k-mesh than usual, and are corrected by the change that r²SCAN shows between the two."], "in_general": "Perturbation theory gives the electronic permittivity and, except in most magnets, the Born charges. Where it can't take the ground state's functional, another stands in. Harmonic vibrations give the ions' part. Against measurements, r²SCAN's electronic permittivity was typically 5% off (HSE06's 2%), at worst 31% high or 66% low, and the top frequency 3%. Across 120 crystals, r²SCAN's static permittivity was typically 4% off below 20, and 21% above. Our DFT code gives the electrons' response and force constants. A repeat uses VASP. Our own scripts take slopes where runs give only forces or Berry phases, impose symmetry and sum rules, find the modes, and apply Gonze and Lee's formulas."}, "notes": ["Our DFT code calculated the response to a field and the vibrations at Γ by perturbation theory in PBE0, for the relaxed crystal. The force constants come from a coarser k-mesh than usual, and are corrected by the change that r²SCAN shows between the two."], "caution": "Some of these results are doubtful; see the notes after them.", "values": {"electronic_permittivity": null, "static_permittivity": null, "refractive_index": null, "birefringence": null, "lowest_optical_vibration_at_Γ_in_cm⁻¹": null, "highest_vibration_at_Γ_without_the_longitudinal_shift_in_cm⁻¹": null, "highest_vibration_at_Γ_with_the_longitudinal_shift_in_cm⁻¹": null}, "structure": {"cell": {"a": 5.644, "c": 11.102}, "sites": [["Cu", "4a", 0, 0, 0], ["Ga", "4b", 0, 0, 0.5], ["Se", "8d", 0.2515, 0.25, 0.125]], "relaxed_in": "PBE0", "starting_structure": "a measured one from the Crystallography Open Database"}, "notes_on_the_results": {"notes": ["This tool's values are printed only as calculated, and are too unsure to count as results. The response to a field didn't converge with the k-points of our usual mesh, nor with those of a finer one.", "Electronic permittivity ε∞, with the ions held: 7.33 in the plane of a and b and 7.36 along c, with a mean of 7.34. Well below the gap and above the vibrations, the mean gives a refractive index of 2.709, and the birefringence is 0.007, with the higher index for a field along c.", "Born charges in e, as means over directions: Cu +0.94, Ga +2.69, Se −1.82 (principal values −2.52, −1.59 and −1.34).", "Static permittivity, with the ions free and the cell held: 9.46 in the plane of a and b and 10.2 along c, with a mean of 9.70. Of the 2.36 that the ions add to the mean, 0.58 comes from the vibration at 243 cm⁻¹ (kinetic energy 55% Se and 45% Ga), 0.48 from that at 246 cm⁻¹ (59% Se and 40% Ga) and 0.48 from that at 247 cm⁻¹ (62% Ga and 38% Se). The lowest vibration that adds 0.1 or more is at 150 cm⁻¹ (64% Cu, 19% Se and 17% Ga), and adds 0.13. The polar vibrations' mean frequency, weighted by what each adds and taken over inverse squares, is 215 cm⁻¹. That leaves out those under 150 cm⁻¹, which together add only 0.07.", "Optical vibrations at Γ, without the longitudinal shift, in cm⁻¹: 64* (×2), 84*, 90, 98* (×2), 150* (×2), 174, 175, 183, 184*, 185* (×2), 207, 243* (×2), 246*, 247* (×2), 249. Those marked * are infrared-active. The lowest one's kinetic energy is 56% Cu and 36% Se, and the highest one's 57% Ga and 43% Se. With the field that a long polar wave brings, the highest frequency in any direction is 272 cm⁻¹, and that vibration's kinetic energy is 52% Se and 47% Ga."], "on_the_method": {"caveats": ["This tool's values are printed only as calculated, and are too unsure to count as results."]}}, "run_times": {"this_calculation": ["Our DFT code, PBE0 DFPT Γ-point phonons with their ground state (8 atoms, 32 k-points): 6.4 min on 16 vCPUs (AMD EPYC).", "Our DFT code, r²SCAN DFPT Γ-point phonons with their ground state (8 atoms, 32 k-points): 2.6 min on 4 vCPUs (Intel Xeon).", "Our DFT code, r²SCAN DFPT Γ-point phonons with their ground state (8 atoms, 245 k-points): 3.0 min on 16 vCPUs (AMD EPYC).", "Our DFT code, PBE0 single point (8 atoms, 75 k-points): 33 s on 16 vCPUs (AMD EPYC).", "Our DFT code, PBE0 DFPT permittivity and Born charges with their ground state, 2 runs (8 atoms): 3.9 min (75 k-points) and 14 min (6×6×6 k-mesh) on 32 vCPUs.", "Together these used 12 vCPU-hours."]}}